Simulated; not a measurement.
{"formula": "GaN", "space_group": "P4_2/mnm", "property": "Bader charges", "method": {"name": "r²SCAN, with Bader's analysis of the density", "program": "our DFT code", "known_error": "In our tests on over 100 crystals, our DFT code's and VASP's mean charges of an element differed by 0.01 e in the median, and by about 0.3 e at most, in perchlorates, where our DFT code's match a calculation with all the electrons."}, "notes": ["A Bader charge is not an oxidation state: in a salt it's usually smaller, and in an alloy it also counts how the atoms share the space.", "Our own script averages the atoms' charges, and gives any maximum of the density on a bond between two like atoms of a non-metal or metalloid to those atoms.", "The remaining notes are on the crystal's structure and ground state.", "The gap in r²SCAN is typically 20 to 30% too narrow, by our tests."], "values": {"mean_charges_e": {"Ga": 1.66, "N": -1.66}, "mean_basin_volumes_Å3": {"Ga": 9.6, "N": 14.2}}, "structure": {"cell": {"a": 5.468, "c": 3.182}, "sites": [["Ga", "4f", 0.1792, 0.1792, 0], ["N", "4g", 0.1828, 0.8172, 0]], "relaxed_in": "r²SCAN", "starting_structure": "a calculated one from the Alexandria database"}, "ground_state": {"method": "r²SCAN", "program": "our DFT code", "energy_above_hull_meV_per_atom": 56, "magnetic_order": "none"}, "notes_on_the_results": {"notes": ["The remaining notes are on the crystal's structure and ground state.", "The crystal lies 56 meV per atom above another structure of this formula, one from the Materials Project in space group P6_3mc."]}, "run_times": {"this_property": ["Our DFT code, r²SCAN single point with Bader charges (8 atoms, 384 k-points): 11 s on 4 vCPUs (AMD EPYC)."]}}